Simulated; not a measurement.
{"formula": "Y3Ga5HfO14", "space_group": "P321", "property": "relaxed structure and formation energy", "method": {"name": "r²SCAN", "program": "dft", "known_error": "On oxides and halides in our tests, it missed measured formation enthalpies by 0.07 eV per atom and volumes by 1% on average. Its competing phases and elements may have used any of our builds. Put on one zero, their energies agreed within 0.13 meV per atom in nine of ten, but about one magnetic run in fifty ended in another state."}, "notes": ["A learned potential took the relaxation's first steps, and DFT finished it. No distortion of lower symmetry was looked for, except any that an order of spins or orbitals brings, so the crystal may be unstable against one.", "The values with spin–orbit coupling rest on a further run, with no atom moved. All the others leave it out.", "The hull is built from a list of measured and predicted phases of these elements, in the same method. Most of those were relaxed by a learned potential and then loosely by DFT, which in a few left the potential's cell as it was.", "In our tests the cohesive energies of 22 transition metals missed by 0.4 eV per atom on average, and a compound carries its elements' errors in proportion.", "A label such as Ga1 counts that element's sites, in the structure's order.", "Our list of phases has no other structure of this formula, so none was compared.", "The gap in r²SCAN is typically 20 to 30% too narrow, by our tests."], "values": {"formation_energy_eV_per_atom": -2.873, "energy_above_hull_meV_per_atom": 75, "cohesive_energy_eV_per_atom": 6.03, "band_gap_eV": 4.45, "gap_is_direct": false, "least_direct_gap_eV": 4.46, "density_g_per_cm3": 5.97, "volume_Å3_per_atom": 12.3, "magnetic_order": "none", "formation_energy_with_spin_orbit_eV_per_atom": -2.873, "band_gap_with_spin_orbit_eV": 4.44, "least_direct_gap_with_spin_orbit_eV": 4.46, "dimensions_of_bonding": 3, "is_polar": false, "nearest_neighbours_Å": {"Ga–O": 1.8, "Hf–O": 2.08, "Y–O": 2.25}, "neighbours": {"Y": "8 O (4 at 2.25 to 2.28, 2 at 2.56 and 2 at 2.89 Å)", "Ga1": "4 O (1 at 1.80 and 3 at 1.85 Å) [GaO₄ tetrahedron, angles 98 to 119°]", "Ga2": "6 O (4 at 1.86 and 2 at 2.62 Å)", "Hf": "6 O at 2.08 Å", "O1": "1 Ga at 1.80 Å and 3 Y at 2.56 Å", "O2": "2 Ga at 1.86 and 2.62 Å, 1 Hf at 2.08 Å and 1 Y at 2.28 Å", "O3": "2 Ga at 1.85 and 1.86 Å (112° apart) and 2 Y at 2.25 and 2.89 Å"}, "shortest_distances_of_other_pairs_Å": {"Ga–Ga": 3.08, "Ga–Hf": 3.22, "Y–Ga": 3.36, "Y–Hf": 3.41}, "lowest_mixture_of_other_formulas": [{"formula": "Y3Ga5O12", "space_group": "Ia-3d", "share_of_atoms": 0.87, "formation_energy_eV_per_atom": -2.82, "structure_is_from": "the Materials Project"}, {"formula": "HfO2", "space_group": "P2_1/c", "share_of_atoms": 0.13, "formation_energy_eV_per_atom": -3.802, "structure_is_from": "the Materials Project"}], "energy_above_that_mixture_meV_per_atom": 75}, "structure": {"cell": {"a": 8.01, "c": 5.091}, "sites": [["Y", "3e", 0.4253, 0, 0], ["Ga", "2d", "1/3", "2/3", 0.4642], ["Ga", "3f", 0.7537, 0, 0.5], ["Hf", "1a", 0, 0, 0], ["O", "2d", "1/3", "2/3", 0.8186], ["O", "6g", 0.0721, 0.232, 0.7521], ["O", "6g", 0.1338, 0.6718, 0.2874]], "relaxed_in": "r²SCAN", "before_relaxation": {"source": "a guess, made by putting other elements into another crystal's structure, and relaxing or resizing it with learned potentials", "space_group": "P321", "cell": {"a": 8.034, "c": 5.072}, "sites": [["Y", "3e", 0.4238, 0, 0], ["Ga", "2d", "1/3", "2/3", 0.4638], ["Ga", "3f", 0.7532, 0, 0.5], ["Hf", "1a", 0, 0, 0], ["O", "2d", "1/3", "2/3", 0.8193], ["O", "6g", 0.0728, 0.2319, 0.7525], ["O", "6g", 0.134, 0.6718, 0.2872]]}}, "notes_on_the_results": {"notes": ["Through its 8 O, Y shares edges with 4 Y, 4 Ga and 1 Hf, and corners with 6 Ga. Through its 4 O, Ga1 shares edges with 3 Y, and corners with 3 Y and 3 Ga (Ga–O–Ga 112°). Through its 6 O, Ga2 shares edges with 2 Y, 2 Ga and 2 Hf, and corners with 4 Y and 2 Ga (Ga–O–Ga 112°). Through its 6 O, Hf shares edges with 3 Y and 6 Ga.", "The formation energy is relative to hcp Y (ferromagnetic in r²SCAN, unlike the real metal; the moments lower that metal by about 40 meV per Y atom), α-Ga, hcp Hf and O₂ molecules.", "The relaxed crystal is itself among the listed phases, one built by analogy with a form of La₃Ga₅HfO₁₄.", "No moments survive from a start with parallel spins.", "The band gap is indirect, from a point near k = (0.3, 0, 0) to Γ. At their nearest, the two edges' k-points lie 0.27 Å⁻¹ apart. The least direct gap lies at Γ. Here k is in the reciprocal axes of the conventional cell."]}, "run_times": {"relaxation_and_ground_state": ["The learned potential PET-MAD, first guess at the structure, which DFT may not use (23 atoms): 18 s on 4 vCPUs (AMD EPYC).", "r²SCAN single point, 3 runs (23 atoms): from 11 s (36 k-points) to 25 s (180 k-points) on 4 vCPUs (AMD EPYC), summing to 58 s.", "r²SCAN relaxation (23 atoms, 36 k-points, 5 steps): 21 s on 4 vCPUs (AMD EPYC).", "r²SCAN single point with band energies (23 atoms, 36 k-points, bands at 58 k-points): 8 s on 16 vCPUs (AMD EPYC).", "r²SCAN single point with band energies (23 atoms, 36 k-points, bands at 15 k-points): 17 s on 4 vCPUs (AMD EPYC).", "r²SCAN+SOC single point with band energies (23 atoms, 36 k-points, bands at 11 k-points): 22 s on 16 vCPUs (AMD EPYC).", "Together these used 16 vCPU-minutes."]}}